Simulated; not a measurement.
{"film": "amorphous In–Ga–Zn oxide (In:Ga:Zn = 5:1:6)", "defect": "an oxygen vacancy", "method": "Plane-wave PAW DFT in VASP 6.6.1, with the potentials In_d, Ga_d_GW, Zn, O and H, at 450 eV, in a periodic amorphous cell of about 72 metal atoms, made self-consistent at the one k-point (¼, ¼, ¼). Each run begins with a rough one in PBEsol, which in a charged cell gives a BRMIX warning, as it starts from neutral atoms. Every run is a single point at a structure that r²SCAN relaxed in our DFT code, in a cell that a learned potential had quenched. A defect's structure is a minimum from a search about one site. It needn't be the lowest there, nor its charge the stable one. The cell has one defect for about 100 O, and a uniform background cancels any charge. Its O are matched to the perfect film's by the least movement, which also names any vacant site, and a distance from the defect is from the nearest of that site and its H. r²SCAN and LAK are meta-GGAs, and HSE06 is a screened hybrid. A quadrupole coupling, as NMR sees it, is C_Q = eQV_zz/h, where V_zz is the largest principal value in size of the electric field gradient at the nucleus, with the atoms at rest and no spin. η is that tensor's asymmetry, from 0 to 1, and near 1 the sign of C_Q means little. Q is 2.85783 for ²H, −25.58 for ¹⁷O, 772 for ¹¹⁵In, 107 for ⁷¹Ga and 122 for ⁶⁷Zn, in mb (Pyykkö, Mol. Phys. 116, 1328, 2018), the last good to 8%. The cores are frozen, so their polarisation is left out. The atoms described are any H, any hydroxyl's O, the nearest metal to any H on metal and, where electrons are trapped, the nearby metal or pair of metals whose spheres gain most s electrons in r²SCAN. Beside an H, those must also match the metals that hold the electrons in our DFT code. If that leaves no O or no metal, the most changed one is added, which is that within 4 Å whose 1s level the defect moves most, up or down. In, Ga and Zn count as bonded to O within 2.65, 2.35 and 2.5 Å, and to H within 2.45, 2.2 and 2.25, and H to O within 1.3.", "film's_making": "The film is modelled by 7 cubic, periodic and stoichiometric cells of 162 atoms, with no surface and no hydrogen of their own. A learned potential cooled each from a melt, at 10 K/ps from 1,900 to 700 K, at no pressure. 1 more of this film's cells was dropped for beginning to crystallise. r²SCAN relaxed the cells to zero pressure, though a cube keeps a shear stress of about 1 GPa, and aged them: it put a vacancy (neutral, and +2) or a proton at each O, or a hydride beside each metal atom, relaxed, undid that and relaxed again, and kept any form that was over 0.04 eV lower with no O–O or metal–metal bond. A wider search can still find lower ones. A sputtered or ALD film isn't made so, and its structure may differ.", "known_errors": "Against PySCF's r²SCAN with all electrons in 11 small molecules, the gradients at In, Ga and Zn were on average 10 to 12% too small with the usual potentials, and 2 to 4% with semicore ones, which free the next s and p shells. With either they were about 4% too small at O, and 3% too large at H. In four cells of amorphous InGaZnO₄, semicore potentials raised In's by 10%, Ga's by 9% and Zn's by 4%. No value here is corrected for that. In five defects' cells with the usual potentials, a cutoff of 600 eV or four k-points moved an element's in r²SCAN by under 1% on average. No larger cell was tried, and no second code has repeated a film.", "lab_check": "Against seven measured couplings of Zn, Ga and O in crystalline oxides and hydroxides, r²SCAN's median miss was 20%, which misses our bar of 15%, LAK's 20% and HSE06's 18%. r²SCAN's were 20 to 26% too small at three Ga, 43% at the one Zn, and up to 17% too large at three O. With semicore potentials, which we tried afterwards, its median miss was 18%. We found none at In or H, or in a film.", "series": "Quadrupole couplings: oxygen vacancies in amorphous In–Ga–Zn oxide (In:Ga:Zn = 5:1:6)", "cell": {"name": "cell 2, site 145", "atoms_with_no_defect": "In30 Ga6 Zn36 O90", "side_Å": 12.76, "film's_density_g/cm³": 6.14}, "charge": "0", "metals_about_the_vacant_site_in_the_perfect_film": "In3", "atoms_within_4_Å_of_the_defect_or_described_below,_by_their_numbers_in_this_cell,_xyz_in_Å": "the vacant site: 0.00 0.00 0.00; In 3: -0.37 0.37 1.24; In 2: -1.76 -0.89 -1.01; O 79: 1.62 0.94 1.44; O 141: -0.06 -1.32 -2.14; In 8: 1.94 -0.67 -2.13; O 119: -0.12 -1.37 2.63; O 115: -1.45 -2.65 0.34; O 118: -2.12 1.07 -1.91; O 103: 1.54 1.39 -2.47; O 102: -0.65 3.06 0.90; Zn 39: 3.12 -0.26 1.14; In 23: -2.00 2.61 -0.59; In 21: 0.37 -3.06 1.37; O 122: -2.08 0.74 2.67; O 78: -3.54 -0.64 0.22; O 85: 2.35 -2.24 1.74; O 149: 3.61 -0.32 -0.79; In 17: 1.40 3.03 1.70", "about_this_form": ["In r²SCAN this form's highest filled level lies 0.3 to 0.7 eV under the conduction edge. ", "The film doesn't go back once this defect is undone, so its changes include a lasting rearrangement."], "nuclei": [{"nucleus": "¹⁷O of atom 103", "is": "the most changed O within 4 Å", "neighbours_(and_how_many_O_each_metal_has)": "Ga at 1.85 Å (4 O), Zn at 2.03 Å (4 O), In at 2.12 Å (5 O)", "from_the_defect_Å": 3.22, "in_the_perfect_film": "Ga at 1.92 Å (4 O), Zn at 2.16 Å (4 O), In at 2.20 Å (5 O), In at 2.25 Å (5 O)", "moved_from_there_Å": 0.39, "in_the_perfect_film_in_r²SCAN": {"C_Q_MHz": 2.86, "η": 0.97}, "C_Q_MHz": {"r²SCAN": 5.57, "LAK": 5.19, "HSE06": 5.81}, "η": {"r²SCAN": 0.14, "LAK": 0.14, "HSE06": 0.13}}, {"nucleus": "¹¹⁵In of atom 3", "is": "a metal with a share of the trapped electrons", "neighbours": "O at 2.08, 2.24 and 2.26 Å; nearest metal In at 2.93 Å", "from_the_defect_Å": 1.35, "in_the_perfect_film": "O at 2.14, 2.14, 2.21, 2.21, 2.23 and 2.30 Å; nearest metal In at 3.08 Å", "moved_from_there_Å": 0.96, "s_electrons_gained_in_r²SCAN": 0.24, "in_the_perfect_film_in_r²SCAN": {"C_Q_MHz": 95, "η": 0.88}, "C_Q_MHz": {"r²SCAN": 315, "LAK": 320, "HSE06": 333}, "η": {"r²SCAN": 0.94, "LAK": 0.97, "HSE06": 0.97}}], "other_atoms_within_4_Å": {"columns": "the atom (and its neighbours), its distance from the defect in Å, C_Q in MHz in the perfect film in r²SCAN, the same here in r²SCAN, LAK and HSE06, and η here in r²SCAN", "rows": ["In 2 (5 O, was 6 O) 2.22 221 -210 -203 -219 0.84", "O 79 (In2Zn) 2.36 4.72 4.97 4.51 5.30 0.56", "O 141 (In2Zn) 2.52 4.10 5.07 4.71 5.29 0.83", "In 8 (5 O) 2.96 -217 215 211 227 0.24", "O 119 (In4) 2.97 1.36 -1.64 -1.53 -1.84 0.12", "O 115 (In2Zn2) 3.04 -1.47 -1.73 -1.59 -1.92 0.41", "O 118 (In2Ga) 3.05 4.65 6.00 5.54 6.27 0.09", "O 102 (In3, was In4) 3.26 1.82 5.64 5.13 5.96 0.19", "Zn 39 (4 O) 3.33 26.2 25.2 25.8 25.7 0.46", "In 23 (4 O, was 5 O) 3.34 210 221 217 236 0.51", "In 21 (5 O) 3.37 -147 -148 -145 -157 0.90", "O 122 (In2GaZn) 3.46 -1.28 -1.82 -1.74 -1.89 0.18", "O 78 (In2Zn2) 3.60 -1.31 -1.16 -1.10 -1.21 0.82", "O 85 (In3Zn) 3.68 -1.68 1.37 1.24 -1.48 0.92", "O 149 (InZn3) 3.71 1.40 -1.35 -1.30 -1.34 0.78", "In 17 (6 O, was 5 O) 3.75 173 195 193 207 0.27"]}, "run_times": ["r²SCAN ground state, with core levels and field gradients, in VASP, 2 runs (161 to 162 atoms): 599 to 766 s each on 16 vCPUs (AMD EPYC).", "LAK ground state, with core levels and field gradients, in VASP (161 atoms): 867 s on 16 vCPUs (AMD EPYC).", "HSE06 ground state, with core levels and field gradients, in VASP (161 atoms): 3,108 s on 16 vCPUs (Intel Xeon)."]}